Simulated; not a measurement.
{"formula": "K2Cd3SnP4", "space_group": "Cm", "property": "relaxed structure and formation energy", "method": {"name": "r²SCAN+rVV10", "program": "dft"}, "notes": ["A learned potential took the relaxation's first steps, and DFT finished it. No distortion of lower symmetry was looked for, except any that an order of spins or orbitals brings, so the crystal may be unstable against one.", "The values with spin–orbit coupling rest on a further run, with no atom moved. All the others leave it out.", "The hull is built from a list of measured and predicted phases of these elements, in the same method. Most of those were relaxed by a learned potential and then loosely by DFT, which in a few left the potential's cell as it was.", "A label such as K1 counts that element's sites, in the structure's order.", "The formation energy is relative to bcc K, hcp Cd, grey Sn and black P (measured enthalpies usually start from red P or else from white P, which lies higher).", "Our list of phases has no other structure of this formula, so none was compared."], "caution": "Some of these results are doubtful; see the notes after them.", "structure": {"cell": {"a": 17.584, "b": 4.295, "c": 7.464, "beta": 115.13}, "sites": [["K", "2a", 0, 0, 0], ["K", "2a", 0.4972, 0, 0.5094], ["Cd", "2a", 0.1683, 0, 0.8271], ["Cd", "2a", 0.2992, 0, 0.6264], ["Cd", "2a", 0.6688, 0, 0.3557], ["Sn", "2a", 0.8097, 0, 0.1613], ["P", "2a", 0.1265, 0, 0.4632], ["P", "2a", 0.3589, 0, 0.0328], ["P", "2a", 0.6495, 0, 0.9918], ["P", "2a", 0.861, 0, 0.5338]], "relaxed_in": "r²SCAN+rVV10", "before_relaxation": {"source": "a calculated one, made by putting other elements into a structure from the Materials Project or the Crystallography Open Database and relaxing it with the learned potential PET-OMat", "space_group": "Cm", "cell": {"a": 17.912, "b": 4.381, "c": 7.541, "beta": 114.84}, "sites": [["K", "2a", 0, 0, 0], ["K", "2a", 0.4968, 0, 0.5058], ["Cd", "2a", 0.1714, 0, 0.8294], ["Cd", "2a", 0.2985, 0, 0.6197], ["Cd", "2a", 0.6691, 0, 0.3545], ["Sn", "2a", 0.8096, 0, 0.1576], ["P", "2a", 0.1274, 0, 0.4629], ["P", "2a", 0.3568, 0, 0.0294], ["P", "2a", 0.6516, 0, 0.9911], ["P", "2a", 0.8598, 0, 0.5305]]}}, "values": {"formation_energy_eV_per_atom": -0.366, "energy_above_hull_meV_per_atom": 0, "cohesive_energy_eV_per_atom": 2.71, "band_gap_eV": 0.0, "states_at_fermi_level_per_eV_per_atom": 0.03, "unenhanced_sommerfeld_coefficient_mJ_per_K2_per_mol_of_atoms": 0.07, "density_g_per_cm3": 4.28, "volume_Å3_per_atom": 25.52, "magnetic_order": "none", "formation_energy_with_spin_orbit_eV_per_atom": -0.364, "band_gap_with_spin_orbit_eV": 0.0, "states_at_fermi_level_with_spin_orbit_per_eV_per_atom": 0.03, "dimensions_of_bonding": 3, "is_polar": true, "nearest_neighbours_Å": {"Cd–P": 2.49, "Sn–P": 2.53, "K–P": 3.22}, "neighbours": {"K1": "6 P at 3.22 to 3.41 Å [KP₆ octahedron, angles 78 to 102°]", "K2": "6 P at 3.25 to 3.46 Å [KP₆ octahedron, angles 81 to 102°]", "Cd1": "4 P (1 at 2.49, 2 at 2.56 and 1 at 3.04 Å) and 1 Cd at 3.24 Å [CdP₄ tetrahedron, uneven bonds, angles 96 to 119°]", "Cd2": "4 P (2 at 2.63, 1 at 2.75 and 1 at 2.76 Å) and 3 Cd (2 at 3.16 and 1 at 3.24 Å) [CdP₄ tetrahedron, angles 106 to 113°]", "Cd3": "4 P (2 at 2.51, 1 at 2.59 and 1 at 3.06 Å) and 2 Cd at 3.16 Å [CdP₄ tetrahedron, uneven bonds, angles 95 to 117°]", "Sn": "4 P (1 at 2.53, 1 at 2.55 and 2 at 2.64 Å) [SnP₄ tetrahedron]", "P1": "4 Cd (1 at 2.49, 2 at 2.51 and 1 at 2.75 Å) and 3 K (1 at 3.22 and 2 at 3.25 Å)", "P2": "2 Sn at 2.64 Å, 2 Cd at 2.76 and 3.04 Å and 3 K (1 at 3.35 and 2 at 3.37 Å)", "P3": "1 Sn at 2.55 Å, 3 Cd (2 at 2.56 and 1 at 2.59 Å) and 3 K (2 at 3.41 and 1 at 3.46 Å)", "P4": "1 Sn at 2.53 Å, 3 Cd (2 at 2.63 and 1 at 3.06 Å) and 3 K (2 at 3.28 and 1 at 3.30 Å)"}, "shortest_distances_of_other_pairs_Å": {"Cd–Sn": 3.36, "K–Cd": 3.64, "K–Sn": 3.87}, "lowest_mixture_of_other_formulas": [{"formula": "KCd4P3", "space_group": "R-3m", "share_of_atoms": 0.59, "formation_energy_eV_per_atom": -0.289, "structure_is_from": "the Materials Project"}, {"formula": "KSnP", "space_group": "P6_3mc", "share_of_atoms": 0.284, "formation_energy_eV_per_atom": -0.466, "structure_is_by_analogy": true}, {"formula": "K3P7", "space_group": "P4_1", "share_of_atoms": 0.105, "formation_energy_eV_per_atom": -0.492, "structure_is_by_analogy": true}, {"formula": "CdSnP2", "space_group": "I-42d", "share_of_atoms": 0.021, "formation_energy_eV_per_atom": -0.164, "structure_is_from": "the Materials Project"}], "energy_above_that_mixture_meV_per_atom": -8}, "notes_on_the_results": {"notes": ["The states at the Fermi level are averaged over about 0.1 eV. Its bands overlap so little that this average may be what gives it most of them, so they and the Sommerfeld coefficient are only rough.", "Through its 4 P, Cd1 shares edges with 1 Cd and 2 Sn, and corners with 6 Cd (Cd–P–Cd 111 to 121°). Through its 4 P, Cd2 shares edges with 3 Cd, and corners with 2 Cd (Cd–P–Cd 110°) and 4 Sn. Through its 4 P, Cd3 shares edges with 2 Cd and 1 Sn, and corners with 6 Cd (Cd–P–Cd 111 to 121°). Through its 4 P, Sn shares edges with 3 Cd, and corners with 4 Cd and 2 Sn (Sn–P–Sn 109°). That count leaves out K.", "The relaxed crystal is itself among the listed phases, one built by analogy with a form of K₂Cd₃SnAs₄.", "No lower state came from starting with parallel spins.", "It has no gap, as the valence and conduction bands overlap, by at least 0.05 eV.", "With spin–orbit coupling it has no gap, as the valence and conduction bands overlap by at least 0.04 eV. Without it there is none, as they overlap by at least 0.05 eV. The two overlaps come from different k-points, so a change in them needn't all be the coupling's.", "Its bands, in r²SCAN+rVV10, touch or overlap only slightly, and that functional can close a real gap."], "on_the_method": {"known_error": "On compounds with a large volume per atom in our tests, it missed measured formation enthalpies by 0.06 eV per atom and volumes by 1.7% on average. Its competing phases and elements may have used any of our builds. Put on one zero, their energies agreed within 0.13 meV per atom in nine of ten, but about one magnetic run in fifty ended in another state."}}, "run_times": {"relaxation_and_ground_state": ["The learned potential PET-MAD, first guess at the structure, which DFT may not use (10 atoms): 17 s on 4 vCPUs (AMD EPYC).", "r²SCAN+rVV10 single point, 2 runs (10 atoms): 28 s (135 k-points, light settings) and 31 s (48 k-points, spin-polarised) on 4 vCPUs (Intel Xeon).", "r²SCAN+rVV10 single point, 3 runs (10 atoms): from 9 s (135 k-points, spin-polarised, light settings) to 12 s (384 k-points) on 16 vCPUs, summing to 32 s.", "r²SCAN+rVV10 relaxation (10 atoms, 135 k-points, 6 steps): 31 s on 16 vCPUs (Intel Xeon).", "r²SCAN+rVV10 single point with band energies, 2 runs (10 atoms, 200 k-points): 15 s (bands at 22 k-points) and 18 s (bands at 282 k-points) on 16 vCPUs.", "r²SCAN+rVV10 single point with density of states (10 atoms, 80 k-points, 640-point k-mesh for the density of states): 17 s on 16 vCPUs (AMD EPYC).", "r²SCAN+rVV10+SOC single point with density of states (10 atoms, 80 k-points, 640-point k-mesh for the density of states): 3.6 min on 16 vCPUs (Intel Xeon).", "r²SCAN+rVV10+SOC single point with band energies (10 atoms, 80 k-points, bands at 14 k-points): 19 s on 16 vCPUs (AMD EPYC).", "Together these used 98 vCPU-minutes."]}}